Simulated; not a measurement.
{"formula": "CaSnSiO5", "space_group": "C2/c", "property": "the electronic and static permittivities, Born charges and optical vibrations at Γ", "method": {"name": "the dielectric response, starting from the crystal as relaxed in revPBE+D3", "program": "our DFT code", "run_in": "revPBE+D3", "as_run": ["Our DFT code calculated the response to a field and the vibrations at Γ by perturbation theory in revPBE+D3, for the relaxed crystal."], "by_quantity": ["birefringence: revPBE+D3, of the electrons alone, at long wavelengths; in size", "refractive index: revPBE+D3, of the electrons alone, at long wavelengths"], "in_general": "Perturbation theory gives the electronic permittivity and, except in most magnets, the Born charges. Where it can't take the ground state's functional, another stands in. Harmonic vibrations give the ions' part. Against measurements, r²SCAN's electronic permittivity was typically 5% off (HSE06's 2%), at worst 31% high or 66% low, and the top frequency 3%. Across 120 crystals, r²SCAN's static permittivity was typically 4% off below 20, and 21% above. Our DFT code gives the electrons' response and force constants. A repeat uses VASP. Our own scripts take slopes where runs give only forces or Berry phases, impose symmetry and sum rules, find the modes, and apply Gonze and Lee's formulas."}, "notes": ["Our DFT code calculated the response to a field and the vibrations at Γ by perturbation theory in revPBE+D3, for the relaxed crystal."], "values": {"electronic_permittivity": 3.46, "static_permittivity": 21.1, "refractive_index": 1.86, "birefringence": 0.052, "lowest_optical_vibration_at_Γ_in_cm⁻¹": 24, "highest_vibration_at_Γ_without_the_longitudinal_shift_in_cm⁻¹": 924, "highest_vibration_at_Γ_with_the_longitudinal_shift_in_cm⁻¹": 968}, "structure": {"cell": {"a": 6.696, "b": 8.959, "c": 7.172, "beta": 113.23}, "sites": [["Ca", "4e", 0, 0.3396, 0.25], ["Sn", "4a", 0, 0, 0], ["Si", "4e", 0, 0.6822, 0.25], ["O", "4e", 0, 0.0909, 0.25], ["O", "8f", 0.1142, 0.2125, 0.6302], ["O", "8f", 0.1727, 0.4322, 0.9173]], "relaxed_in": "revPBE+D3", "starting_structure": "a measured one from the Crystallography Open Database"}, "notes_on_the_results": {"notes": ["Electronic permittivity ε∞, with the ions held: 3.56 along b, and from 3.37 to 3.45 in the plane of a and c, with a mean of 3.46. Well below the gap and above the vibrations, the mean gives a refractive index of 1.860, and the birefringence is 0.052.", "Born charges in e, as means over directions: Ca +2.52 (principal values +2.16, +2.54 and +2.86), Sn +4.12, Si +3.22 (principal values +2.93, +3.14 and +3.58), O1 −1.95 (principal values −2.56, −1.99 and −1.29), O2 −1.97 (principal values −2.73, −1.68 and −1.49), O3 −1.99 (principal values −2.89, −1.66 and −1.41).", "Static permittivity, with the ions free and the cell held: 9.39 along b, and from 11.2 to 42.6 in the plane of a and c, with a mean of 21.1. Of the 17.6 that the ions add to the mean, 11.3 comes from the vibration at 44 cm⁻¹ (kinetic energy 80% Ca and 14% Sn). The polar vibrations' mean frequency, weighted by what each adds and taken over inverse squares, is 54 cm⁻¹.", "Optical vibrations at Γ, without the longitudinal shift, run from 24 to 924 cm⁻¹, and number 45. The lowest one's kinetic energy is 82% Ca and 17% O, and the highest one's 67% O and 33% Si. With the field that a long polar wave brings, the highest frequency in any direction is 968 cm⁻¹, and that vibration's kinetic energy is 57% O and 42% Si."]}, "run_times": {"this_calculation": ["Our DFT code, revPBE+D3 DFPT Γ-point phonons, permittivity and Born charges with their ground state (16 atoms, 48 k-points, further k-points of its own for the field's response): 15 s on 16 vCPUs (AMD EPYC)."]}}